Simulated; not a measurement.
{"formula": "KCu3S2", "space_group": "C2/m", "property": "Bader charges", "method": {"name": "r²SCAN, with Bader's analysis of the density", "program": "our DFT code", "known_error": "In our tests on over 100 crystals, our DFT code's and VASP's mean charges of an element differed by 0.01 e in the median, and by about 0.3 e at most, in perchlorates, where our DFT code's match a calculation with all the electrons."}, "notes": ["A Bader charge is not an oxidation state: in a salt it's usually smaller, and in an alloy it also counts how the atoms share the space.", "Our own script averages the atoms' charges, and gives any maximum of the density on a bond between two like atoms of a non-metal or metalloid to those atoms.", "The remaining notes are on the crystal's structure and ground state.", "A real form can lie above another if it is made at high pressure or temperature. DFT can also misrank two forms, as r²SCAN puts rutile above anatase, and hcp Co above bcc.", "r²SCAN puts Cu's and Ag's filled d levels too high, so such a compound's gap is typically 0.6 to 1.1 eV too narrow, and can close."], "values": {"mean_charges_e": {"K": 0.81, "Cu": 0.38, "S": -0.97}, "mean_basin_volumes_Å3": {"K": 20.2, "Cu": 12.7, "S": 24.1}}, "structure": {"cell": {"a": 14.52, "b": 3.869, "c": 8.246, "beta": 113.04}, "sites": [["K", "4i", 0.1338, 0, 0.0434], ["Cu", "4i", 0.0649, 0, 0.4115], ["Cu", "4i", 0.31, 0, 0.5799], ["Cu", "4i", 0.4061, 0, 0.3614], ["S", "4i", 0.1935, 0, 0.691], ["S", "4i", 0.4774, 0, 0.7589]], "relaxed_in": "r²SCAN", "starting_structure": "a measured one from the Crystallography Open Database"}, "ground_state": {"method": "r²SCAN", "program": "our DFT code", "energy_above_hull_meV_per_atom": 23, "magnetic_order": "none"}, "notes_on_the_results": {"notes": ["The remaining notes are on the crystal's structure and ground state.", "The crystal lies 23 meV per atom above another structure of this formula, one built by analogy with a form of CsCu₃S₂, in space group P-3m1."]}, "run_times": {"this_property": ["Our DFT code, r²SCAN single point with Bader charges (12 atoms, 200 k-points): 47 s on 4 vCPUs (AMD EPYC)."]}}